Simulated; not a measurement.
{"formula": "Cu3Au", "space_group": "Pmmn", "property": "optical response and colour of a metal", "method": {"name": "r²SCAN", "program": "dft", "known_error": "In our tests on 21 metals, its reflectance near 633 nm missed the measured one by 4 percentage points in the median, but by 19 to 28 in copper, TiN and AuAl₂, and in an earlier test by 38 in VN."}, "notes": ["The spectrum is that of independent particles, without local fields or spin–orbit coupling. The free electrons' damping isn't calculated, but taken as 0.1 eV. The transitions between bands are smeared by 0.1 eV, and their lifetimes, which would smooth peaks and dips, are left out.", "A reflectance is a flat surface's at normal incidence, and the colour is that of its mirror reflection in daylight. They and ε are means over polarisations. The film is free-standing and has that mean ε, and the sunlight is AM1.5G. The sphere is far smaller than the wavelength, and a value for a range is a mean over photon energy.", "r²SCAN puts the filled d bands of Cu and Au too high, so any transitions from them begin too low, in a true metal by some tenths of an eV.", "The lowest plasmon is taken as the first energy at which ε₁ rises through zero with an ε₂ under 2, or under 5 if that zero is sharp."], "structure": {"origin_choice": 2, "cell": {"a": 4.329, "b": 5.256, "c": 4.582}, "sites": [["Cu", "2a", 0.25, 0.25, 0.1798], ["Cu", "4e", 0.25, 0.0011, 0.6608], ["Au", "2b", 0.25, 0.75, 0.1624]], "relaxed_in": "r²SCAN", "starting_structure": "a calculated one from the Open Quantum Materials Database"}, "values": {"unscreened_plasma_energy_of_free_electrons_eV": 7.92, "least_unscreened_plasma_energy_over_polarisations_eV": 7.26, "polarisation_of_plasmon_and_onset": "along a", "lowest_plasmon_eV": null, "interband_onset_eV": null, "reflectance_percent": {"450 nm": 59, "550 nm": 67, "633 nm": 68, "650 nm": 68}, "permittivity_at_633_nm": {"ε1": -12, "ε2": 14}, "interband_ε2": {"0.5 eV": 82, "0.75 eV": 17, "1 eV": 6.7, "1.25 eV": 4.2, "1.5 eV": 4.6, "2 eV": 12, "3 eV": 7.6, "5 eV": 4.7}, "plasmonic_quality_−ε1/ε2_at_633_nm": 0.85, "colour_CIELAB": {"L*": 85, "a*": -1, "b*": 6, "C*": 6}, "sunlight_absorbed_by_an_opaque_piece_percent": 23, "daylight_through_a_10_nm_film_percent": 32, "width_of_hyperbolic_range_eV": 0.0, "absorption_of_a_small_sphere_in_water_um2_per_um3": {"400 to 700 nm": 24, "700 to 1350 nm": 3.3}, "mean_interband_ε2_from_800_to_2500_nm": 15}, "ground_state": {"method": "r²SCAN", "program": "dft", "energy_above_hull_meV_per_atom": 12, "magnetic_order": "none"}, "notes_on_the_results": {"notes": ["The free electrons' plasma energy is 7.92 eV (8.4 along a, 7.3 along b and 8.1 along c). The plasmon is given for light polarised along a, where the crystal conducts best. That polarisation's ε₁ first rises through zero at 7.06 eV, but with an ε₂ of 3.2 that is too damped to count as a plasmon. With such a loss a zero counts only if its width is under a fifth of its energy, and this one's width is 3.94 eV. That polarisation has no plasmon up to 23 eV.", "Up to 8 eV, the mean ε₂ of the transitions between bands has a local peak of 13 at 1.9 eV. For light polarised along a, the ε₂ of the transitions between bands is already over 1 at 0.3 eV, the lowest energy that is looked at, so no onset is given.", "At 633 nm, depending on the polarisation, it reflects 67% along a, 68% along b and 69% along c, a contrast of 2 points.", "The absorption of a small sphere of it in water has no strong, clear peak between 0.5 and 5 eV, but rises to 91 μm² per μm³ by 5 eV. The sphere's plasmon needs ε₁ near −3.5 and a small ε₂.", "From 6.96 eV to 7.05 eV, ε₁ is negative for one polarisation and positive for another. But to count as hyperbolic it has to be larger in size than ε₂ in both, and no such range is 0.05 eV wide. Within that stretch it comes nearest at 7.01 eV, where ε is −0.08 + 3.2i along a, −0.01 + 3.2i along b and 0.08 + 3.0i along c.", "The remaining notes are on the crystal's structure and ground state.", "The crystal lies 12 meV per atom above another structure of this formula, a measured one (COD 9013496) in space group Pm-3m."]}, "run_times": {"this_property": ["r²SCAN single point with independent-particle optics (8 atoms, 560 k-points, 280-point k-mesh for the optics, 114 bands, k·p interpolation between the k-points): 2.2 min on 4 vCPUs (Intel Xeon)."]}}